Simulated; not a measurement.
{"formula": "Pt2PoSe3", "space_group": "C2/m", "property": "relaxed structure and formation energy", "method": {"name": "r²SCAN+rVV10", "program": "our DFT code", "known_error": "On layered crystals in our tests, it missed measured formation enthalpies by 0.08 eV per atom and volumes by 1.9% on average."}, "notes": ["A learned potential took the relaxation's first steps, and DFT finished it. No distortion of lower symmetry was looked for, except any that an order of spins or orbitals brings, so the crystal may be unstable against one.", "The values with spin–orbit coupling rest on a further run, with no atom moved. All the others leave it out. In our tests on six compounds, our DFT code and VASP differed by 0.01 eV per atom on average in the coupling's effect on the formation energy.", "The hull is built from a list of measured and predicted phases of these elements, in the same method. Most of those were relaxed by a learned potential and then loosely by DFT, which in a few left the potential's cell as it was.", "In our tests the cohesive energies of 22 transition metals missed by 0.4 eV per atom on average, and a compound carries its elements' errors in proportion.", "Without spin–orbit coupling, which lowers free atoms of Tl, Pb, Bi and Po, the cohesive energy is too high.", "The density takes Po's mass number as 209.", "A label such as Pt1 counts that element's sites, in the structure's order.", "Our list of phases has no other structure of this formula, so none was compared.", "Nearly all the compounds of Po from which the hull is built are copies of like elements' compounds, so a missing competing phase is likelier than usual.", "Polonium has no stable isotope, so this crystal is radioactive."], "caution": "Some of these results are doubtful; see the notes after them.", "values": {"formation_energy_eV_per_atom": -0.355, "energy_above_hull_meV_per_atom": 48, "cohesive_energy_eV_per_atom": 4.15, "band_gap_eV": 0.0, "states_at_fermi_level_per_eV_per_atom": 0.1, "unenhanced_sommerfeld_coefficient_mJ_per_K2_per_mol_of_atoms": 0.25, "density_g_per_cm3": 9.32, "volume_Å3_per_atom": 24.82, "magnetic_order": "none", "formation_energy_with_spin_orbit_eV_per_atom": -0.317, "band_gap_with_spin_orbit_eV": 0.0, "states_at_fermi_level_with_spin_orbit_per_eV_per_atom": 0.22, "dimensions_of_bonding": 2, "is_polar": false, "nearest_neighbours_Å": {"Pt–Se": 2.51, "Pt–Po": 2.71}, "neighbours": {"Pt1": "5 Se (4 at 2.53 and 1 at 2.54 Å) and 1 Po at 2.74 Å", "Pt2": "4 Se (1 at 2.51, 1 at 2.52 and 2 at 2.55 Å) and 2 Po at 2.71 Å [PtSe₄, with angles of 86, 95, 96 and 179°]", "Po": "3 Pt (2 at 2.71 and 1 at 2.74 Å)", "Se1": "3 Pt (1 at 2.51 and 2 at 2.55 Å)", "Se2": "3 Pt (2 at 2.53 and 1 at 2.54 Å)", "Se3": "3 Pt (1 at 2.52 and 2 at 2.53 Å)"}, "shortest_distances_of_other_pairs_Å": {"Pt–Pt": 3.69, "Po–Po": 3.8}, "lowest_mixture_of_other_formulas": [{"formula": "PtSe2", "space_group": "P-3m1", "share_of_atoms": 0.75, "formation_energy_eV_per_atom": -0.443, "structure_is_from": "the Materials Project"}, {"formula": "PtPo2", "space_group": "P-3m1", "share_of_atoms": 0.25, "formation_energy_eV_per_atom": -0.284, "structure_is_by_analogy": true}], "energy_above_that_mixture_meV_per_atom": 48}, "structure": {"cell": {"a": 15.532, "b": 3.796, "c": 12.436, "beta": 125.65}, "sites": [["Pt", "4i", 0.1246, 0, 0.3826], ["Pt", "4i", 0.3695, 0, 0.125], ["Po", "4i", 0.0795, 0, 0.6917], ["Se", "4i", 0.1773, 0, 0.0374], ["Se", "4i", 0.3149, 0, 0.4541], ["Se", "4i", 0.4367, 0, 0.7815]], "relaxed_in": "r²SCAN+rVV10", "before_relaxation": {"source": "a guess, made by putting other elements into another crystal's structure, with its cell estimated from like compounds, by learned potentials and a fit to DFT's volumes", "space_group": "C2/m", "cell": {"a": 15.901, "b": 3.797, "c": 12.84, "beta": 126.85}, "sites": [["Pt", "4i", 0.125, 0, 0.3831], ["Pt", "4i", 0.3698, 0, 0.1265], ["Po", "4i", 0.0764, 0, 0.6893], ["Se", "4i", 0.179, 0, 0.0333], ["Se", "4i", 0.3142, 0, 0.4566], ["Se", "4i", 0.4375, 0, 0.7791]]}}, "notes_on_the_results": {"notes": ["The states at the Fermi level are averaged over about 0.1 eV. Its bands overlap so little that this average may be what gives it most of them, so they and the Sommerfeld coefficient are only rough.", "Through its 5 Se, Pt1 shares edges with 4 Pt, and corners with 2 Pt (Pt–Se–Pt 99°). Through its 4 Se, Pt2 shares edges with 2 Pt, and corners with 4 Pt (Pt–Se–Pt 96 to 99°). That count leaves out Po.", "The strongest bonds, judged by their lengths, form layers, and the shortest contact between those is Po–Se at 3.61 Å.", "The formation energy is relative to fcc Pt, simple cubic Po and trigonal Se.", "The relaxed crystal is itself among the listed phases, one built by analogy with a form of Pt₂TeSe₃.", "No lower state came from starting with parallel spins.", "It has no gap, as the valence and conduction bands overlap, by at least 0.18 eV.", "With spin–orbit coupling it has no gap, as the valence and conduction bands overlap by at least 0.29 eV. Without it there is none, as they overlap by at least 0.18 eV. The two overlaps come from different k-points, so a change in them needn't all be the coupling's.", "Its bands, in r²SCAN+rVV10, touch or overlap only slightly, and that functional can close a real gap."]}, "run_times": {"relaxation_and_ground_state": ["The learned potential PET-MAD, first guess at the structure, which DFT may not use (12 atoms): 18 s on 4 vCPUs (AMD EPYC).", "Our DFT code, r²SCAN+rVV10 single point (12 atoms, 36 k-points, spin-polarised): 1.7 min on 4 vCPUs (Intel Xeon).", "Our DFT code, r²SCAN+rVV10 single point, 3 runs (12 atoms, 108 k-points, light settings): from 15 s to 64 s (spin-polarised) on 16 vCPUs (Intel Xeon), summing to 1.9 min.", "Our DFT code, r²SCAN+rVV10 relaxation, 2 runs (12 atoms): 2.2 min (300 k-points, 4 steps) and 12 min (120 k-points, 26 steps) on 16 vCPUs (Intel Xeon).", "Our DFT code, r²SCAN+rVV10 single point with band energies, 3 runs (12 atoms, 144 k-points): from 25 s (bands at 26 k-points) to 65 s (bands at 232 k-points) on 16 vCPUs (Intel Xeon), summing to 1.9 min.", "Our DFT code, r²SCAN+rVV10 single point with density of states (12 atoms, 81 k-points, 648-point k-mesh for the density of states): 52 s on 16 vCPUs (Intel Xeon).", "Our DFT code, r²SCAN+rVV10+SOC single point with density of states (12 atoms, 81 k-points, 648-point k-mesh for the density of states): 13 min on 16 vCPUs (Intel Xeon).", "Our DFT code, r²SCAN+rVV10+SOC single point with band energies (12 atoms, 81 k-points, bands at 14 k-points): 1.9 min on 16 vCPUs (Intel Xeon).", "Together these used 9.0 vCPU-hours."]}}